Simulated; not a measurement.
{"material": "amorphous Al₀.₅Ta₀.₅O₁.₄₅N₀.₃₆ on InP", "family": "amorphous insulators on silicon, germanium and other cubic channels", "design": {"channel": "InP", "host": "Al", "guest": "Ta", "share": 0.5, "nitrogen": 0.2}, "what": "one cell of amorphous Al₀.₅Ta₀.₅O₁.₄₅N₀.₃₆", "formula": "Al19Ta19N14O55", "method": "Quenched from the melt with the learned potential PET-MAD, which also gave the vibrations, and relaxed with its cell in r²SCAN (our DFT code). The gap with vibrations is from one snapshot, so its difference from the gap at rest is noisy. A gap is at Γ. It passes over one filled level for every 20 anions, and up to as many empty ones that are spread over fewer than ten atoms. The optical permittivity is from r²SCAN in VASP.", "check_against_measurements": {"summary": "This method failed its check, against internal photoemission from one group on 12 channels and photoemission from seven groups on silicon. Between channels, a change in the insulator's conduction edge over the channel's valence edge was 0.68 eV off (root mean square), where 0.5 was allowed and predicting no change gives 0.70. A change of insulator was 0.69 eV off for electrons, against 0.64, and 0.87 for holes, against 0.92. Without silica, both were about twice as far off as predicting no change. Against internal photoemission, the conduction edges of insulators other than silica lay 0.5 eV too low on silicon, on average, and 0.5 eV too high on germanium. Barriers for holes were 0.7 eV too high on average, and Al₂O₃'s and HfO₂'s on silicon 0.9 to 2.3 eV too high. Nine of the alloy channels weren't compared, SiGe among them. The channel's gap, which the barrier for electrons subtracts, is unchecked, as are the density, the permittivity and the bonds.", "properties": {}}, "caveats": ["By our own rule, a cell is partly crystallised if its cations' strongest Bragg peak is over half a perfect crystal's. Glassy ones have 0.15 to 0.4 of it, and some lie between.", "The hybrid's gaps of these glasses can miss those of real films by about 2 eV either way. Silica's is 9.9 eV against a measured 8.9 (Afanas'ev and Stesmans, 2000)."], "quench_ps": 14.4, "partly_crystallised": false, "density_g_cm3": 5.961, "optical_permittivity_zz": 4.02, "gap_ev": {"r2scan": 3.319, "hse06": 4.235, "dielectric_dependent_pbe0": 4.989, "dielectric_dependent_pbe0_with_vibrations": 4.749}, "cations": {"Al": {"anions_around": 4.211, "median_bond_angstrom": 1.81}, "Ta": {"anions_around": 5.684, "median_bond_angstrom": 1.999}}, "largest_force_left_ev_angstrom": 0.055, "structure_from_learned_potential": {"lattice_angstrom": [[11.204, 0.0, 0.0], [0.0, 11.204, 0.0], [0.0, 0.0, 11.204]], "sites_fractional": [["O", 0.0519, 0.857, 0.1094], ["Ta", 0.6587, 0.4961, 0.6883], ["O", 0.3046, 0.6958, 0.4263], ["O", 0.4918, 0.2621, 0.0756], ["Al", 0.6278, 0.9804, 0.56], ["Al", 0.1293, 0.7907, 0.9729], ["Al", 0.4388, 0.648, 0.3587], ["Al", 0.0249, 0.9186, 0.3294], ["Al", 0.079, 0.0654, 0.5709], ["Ta", 0.6412, 0.2906, 0.1408], ["N", 0.8797, 0.0101, 0.9984], ["O", 0.2605, 0.4493, 0.4965], ["O", 0.4963, 0.5248, 0.4251], ["O", 0.3943, 0.5076, 0.012], ["O", 0.6036, 0.6768, 0.0858], ["O", 0.0707, 0.7715, 0.3585], ["O", 0.7157, 0.1114, 0.5715], ["Ta", 0.3241, 0.3011, 0.0779], ["O", 0.3083, 0.3174, 0.9054], ["O", 0.0841, 0.0212, 0.7193], ["O", 0.3611, 0.1615, 0.3057], ["O", 0.8885, 0.7194, 0.5305], ["O", 0.5684, 0.7429, 0.3618], ["Al", 0.7395, 0.099, 0.978], ["O", 0.4399, 0.2714, 0.5088], ["N", 0.7692, 0.3523, 0.7084], ["O", 0.6869, 0.241, 0.9463], ["O", 0.3389, 0.4014, 0.2106], ["O", 0.2051, 0.1305, 0.4941], ["N", 0.6076, 0.2807, 0.3031], ["O", 0.2049, 0.7824, 0.8256], ["O", 0.8922, 0.9434, 0.2431], ["Ta", 0.2193, 0.3917, 0.7874], ["Ta", 0.5971, 0.8782, 0.2546], ["Ta", 0.5048, 0.1712, 0.3789], ["O", 0.9905, 0.1819, 0.1434], ["O", 0.155, 0.5461, 0.2761], ["N", 0.6564, 0.4936, 0.863], ["O", 0.6896, 0.4519, 0.1219], ["Ta", 0.827, 0.2314, 0.6043], ["O", 0.193, 0.9446, 0.9655], ["Al", 0.8745, 0.8759, 0.5631], ["O", 0.8907, 0.6217, 0.7603], ["O", 0.7371, 0.1414, 0.1394], ["N", 0.1163, 0.6674, 0.602], ["O", 0.7928, 0.5273, 0.5528], ["O", 0.8761, 0.3684, 0.9804], ["Ta", 0.5781, 0.8372, 0.9964], ["Al", 0.7578, 0.3596, 0.8755], ["N", 0.521, 0.7152, 0.8746], ["Ta", 0.9504, 0.0158, 0.822], ["Ta", 0.8829, 0.8292, 0.0745], ["Al", 0.8025, 0.5433, 0.1903], ["N", 0.1287, 0.0236, 0.2659], ["O", 0.8659, 0.1444, 0.7702], ["Ta", 0.272, 0.5561, 0.1355], ["Ta", 0.1253, 0.0499, 0.0909], ["O", 0.7625, 0.5814, 0.3409], ["Al", 0.5282, 0.0168, 0.8123], ["O", 0.1256, 0.2943, 0.3527], ["O", 0.0668, 0.4284, 0.6483], ["Ta", 0.9707, 0.5807, 0.6193], ["Ta", 0.1432, 0.3284, 0.5312], ["O", 0.6329, 0.9998, 0.9281], ["N", 0.4834, 0.8788, 0.138], ["O", 0.5761, 0.9175, 0.6977], ["Ta", 0.15, 0.6458, 0.424], ["Al", 0.0718, 0.4098, 0.2499], ["O", 0.9772, 0.7914, 0.9204], ["O", 0.309, 0.0129, 0.7103], ["Al", 0.2476, 0.6895, 0.7067], ["O", 0.4313, 0.9263, 0.8942], ["N", 0.8701, 0.8957, 0.7261], ["O", 0.3786, 0.6495, 0.2143], ["Al", 0.8544, 0.4621, 0.4068], ["Al", 0.8566, 0.7628, 0.8205], ["Ta", 0.3748, 0.1444, 0.6354], ["Al", 0.2054, 0.1486, 0.3298], ["Al", 0.4214, 0.4311, 0.5176], ["Al", 0.2849, 0.9185, 0.8361], ["O", 0.7554, 0.7894, 0.9384], ["O", 0.4839, 0.0543, 0.5238], ["N", 0.252, 0.1541, 0.1064], ["O", 0.2741, 0.5429, 0.7604], ["Al", 0.8771, 0.0757, 0.1602], ["O", 0.003, 0.2067, 0.5739], ["N", 0.2509, 0.2753, 0.6608], ["Ta", 0.7121, 0.6925, 0.4825], ["N", 0.7246, 0.867, 0.489], ["N", 0.1408, 0.3901, 0.097], ["O", 0.0732, 0.3869, 0.8625], ["O", 0.7135, 0.8759, 0.1328], ["Al", 0.5201, 0.7638, 0.7116], ["O", 0.0067, 0.5093, 0.45], ["O", 0.9131, 0.4376, 0.2495], ["O", 0.9899, 0.9617, 0.4877], ["O", 0.0679, 0.1485, 0.9346], ["Ta", 0.0255, 0.3007, 0.0028], ["O", 0.8654, 0.6724, 0.1298], ["O", 0.4907, 0.1568, 0.7519], ["Ta", 0.545, 0.5772, 0.9674], ["O", 0.5903, 0.0274, 0.3279], ["O", 0.8279, 0.3165, 0.461], ["O", 0.377, 0.7568, 0.6614], ["O", 0.5084, 0.4418, 0.6515], ["O", 0.1881, 0.6613, 0.0393], ["N", 0.632, 0.6685, 0.6328]]}, "structure_after_r2scan": {"lattice_angstrom": [[11.146, 0.33, -0.095], [0.33, 11.358, 0.224], [-0.095, 0.224, 11.076]], "sites_fractional": [["O", 0.0663, 0.8539, 0.1107], ["Ta", 0.6469, 0.4949, 0.6784], ["O", 0.3105, 0.6819, 0.4547], ["O", 0.4908, 0.26, 0.0943], ["Al", 0.6276, 0.988, 0.559], ["Al", 0.1346, 0.7858, 0.9724], ["Al", 0.4377, 0.6515, 0.3663], ["Al", 0.0448, 0.9183, 0.3272], ["Al", 0.0777, 0.0629, 0.5721], ["Ta", 0.6397, 0.2915, 0.1491], ["N", 0.8723, 0.014, 0.997], ["O", 0.2474, 0.4525, 0.4971], ["O", 0.4895, 0.5131, 0.4102], ["O", 0.4156, 0.5433, 0.0169], ["O", 0.6473, 0.665, 0.0985], ["O", 0.0834, 0.7688, 0.3609], ["O", 0.7187, 0.111, 0.5581], ["Ta", 0.3105, 0.2829, 0.0982], ["O", 0.3219, 0.3347, 0.9287], ["O", 0.0814, 0.0111, 0.7209], ["O", 0.333, 0.1998, 0.2856], ["O", 0.8842, 0.7265, 0.5272], ["O", 0.5578, 0.7479, 0.371], ["Al", 0.7262, 0.0987, 0.9857], ["O", 0.4215, 0.2723, 0.5011], ["N", 0.7542, 0.3463, 0.6966], ["O", 0.6734, 0.2403, 0.9461], ["O", 0.3458, 0.4146, 0.2006], ["O", 0.2064, 0.1245, 0.5002], ["N", 0.6051, 0.2787, 0.314], ["O", 0.1923, 0.7731, 0.8218], ["O", 0.9068, 0.9417, 0.2411], ["Ta", 0.2293, 0.3928, 0.7974], ["Ta", 0.5946, 0.8828, 0.2598], ["Ta", 0.4858, 0.1807, 0.3656], ["O", 0.0003, 0.1667, 0.1415], ["O", 0.1548, 0.5443, 0.2716], ["N", 0.6559, 0.4873, 0.852], ["O", 0.6848, 0.4515, 0.1163], ["Ta", 0.8213, 0.2308, 0.594], ["O", 0.2142, 0.9223, 0.9639], ["Al", 0.8721, 0.883, 0.5505], ["O", 0.8996, 0.6316, 0.7679], ["O", 0.7397, 0.1425, 0.1472], ["N", 0.1145, 0.6611, 0.6013], ["O", 0.792, 0.5363, 0.5551], ["O", 0.8741, 0.3438, 0.9657], ["Ta", 0.5913, 0.835, 1.0], ["Al", 0.7489, 0.3446, 0.8652], ["N", 0.5532, 0.7126, 0.882], ["Ta", 0.9451, 0.0073, 0.8197], ["Ta", 0.8931, 0.835, 0.0818], ["Al", 0.7811, 0.5695, 0.1816], ["N", 0.1494, 0.0209, 0.2665], ["O", 0.8634, 0.1419, 0.7602], ["Ta", 0.2892, 0.5663, 0.1387], ["Ta", 0.1503, 0.0332, 0.0836], ["O", 0.7527, 0.5956, 0.3399], ["Al", 0.5209, 0.0147, 0.8131], ["O", 0.1099, 0.2997, 0.3631], ["O", 0.0566, 0.429, 0.6598], ["Ta", 0.9677, 0.5876, 0.6226], ["Ta", 0.1301, 0.3354, 0.5404], ["O", 0.6237, 0.0024, 0.9361], ["N", 0.4889, 0.8573, 0.1376], ["O", 0.5771, 0.9209, 0.6968], ["Ta", 0.158, 0.6328, 0.4261], ["Al", 0.0655, 0.4185, 0.2484], ["O", 0.9807, 0.8129, 0.9184], ["O", 0.313, 0.0115, 0.7121], ["Al", 0.2447, 0.6862, 0.706], ["O", 0.4409, 0.9093, 0.8906], ["N", 0.8642, 0.8997, 0.7161], ["O", 0.3644, 0.6728, 0.2255], ["Al", 0.8534, 0.4731, 0.4029], ["Al", 0.8615, 0.7712, 0.8219], ["Ta", 0.3666, 0.1426, 0.631], ["Al", 0.1906, 0.154, 0.3374], ["Al", 0.4116, 0.4293, 0.5093], ["Al", 0.2972, 0.8886, 0.8202], ["O", 0.7673, 0.7972, 0.9453], ["O", 0.4833, 0.0624, 0.5125], ["N", 0.28, 0.123, 0.0739], ["O", 0.2796, 0.5395, 0.7571], ["Al", 0.8845, 0.0737, 0.1548], ["O", 0.0014, 0.2074, 0.5746], ["N", 0.2463, 0.2756, 0.6696], ["Ta", 0.708, 0.7009, 0.4819], ["N", 0.7165, 0.8767, 0.4743], ["N", 0.1372, 0.3511, 0.1143], ["O", 0.0875, 0.3879, 0.8786], ["O", 0.7181, 0.8797, 0.1443], ["Al", 0.5243, 0.7713, 0.7218], ["O", 0.0058, 0.5101, 0.4533], ["O", 0.9056, 0.4548, 0.2453], ["O", 0.9942, 0.9641, 0.483], ["O", 0.0688, 0.1313, 0.9302], ["Ta", 0.0267, 0.2793, 0.9987], ["O", 0.8815, 0.6806, 0.1377], ["O", 0.487, 0.1546, 0.7461], ["Ta", 0.5736, 0.5728, 0.9801], ["O", 0.5509, 0.0376, 0.2966], ["O", 0.824, 0.3292, 0.4554], ["O", 0.3692, 0.7769, 0.697], ["O", 0.4968, 0.4433, 0.6449], ["O", 0.1777, 0.6436, 0.0317], ["N", 0.6188, 0.6722, 0.626]]}, "run_times": ["r²SCAN and HSE06 on the channel's crystal in our DFT code (8 atoms): 28 s on 16 vCPUs (AMD EPYC).", "melt, quench and vibrations of the glass with PET-MAD, 6 runs (107 atoms): 2,196 to 2,547 s each on 4 vCPUs (AMD EPYC).", "r²SCAN relaxation of the glass in our DFT code, 6 runs (107 atoms): 166 to 390 s each on 16 vCPUs (AMD EPYC, Intel Xeon).", "levels of the glass in our DFT code, once with HSE06 and twice with dielectric-dependent PBE0, 6 runs (107 atoms): 155 to 775 s each on 16 vCPUs (AMD EPYC, Intel Xeon).", "melt and quench of the insulator on the channel with PET-MAD, 10 runs (251 atoms): 882 to 6,106 s each on 16 vCPUs (AMD EPYC, Intel Xeon).", "r²SCAN relaxation of the stack in our DFT code, 10 runs (251 atoms): 221 to 434 s each on 16 vCPUs (AMD EPYC)."]}